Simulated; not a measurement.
{"formula": "Sr3Au4Bi4", "space_group": "Immm", "property": "Bader charges", "method": {"name": "r²SCAN+rVV10, with Bader's analysis of the density", "program": "our DFT code", "known_error": "In our tests on over 100 crystals, our DFT code's and VASP's mean charges of an element differed by 0.01 e in the median, and by about 0.3 e at most, in perchlorates, where our DFT code's match a calculation with all the electrons."}, "notes": ["Sites are numbered by element in the order of the structure's list, and are given only where an element's atoms differ by 0.05 e or more.", "A Bader charge is not an oxidation state: in a salt it's usually smaller, and in an alloy it also counts how the atoms share the space.", "Our own script averages the atoms' charges, and gives any maximum of the density on a bond between two like atoms of a non-metal or metalloid to those atoms.", "Electrons between the atoms, as in an electride, count as an atom's unless the density has a maximum there.", "The values leave out spin–orbit coupling."], "values": {"mean_charges_e": {"Sr": 1.47, "Au": -0.89, "Bi": -0.22}, "charges_of_unlike_sites_e": {"Au1": -0.86, "Au2": -0.91, "Bi1": 0.06, "Bi2": -0.5}, "mean_basin_volumes_Å3": {"Sr": 21.1, "Au": 31.2, "Bi": 32.8}}, "structure": {"cell": {"a": 4.541, "b": 4.74, "c": 29.674}, "sites": [["Sr", "2a", 0, 0, 0], ["Sr", "4j", 0.5, 0, 0.358], ["Au", "4i", 0, 0, 0.4554], ["Au", "4j", 0.5, 0, 0.1866], ["Bi", "4i", 0, 0, 0.2507], ["Bi", "4j", 0.5, 0, 0.0946]], "relaxed_in": "r²SCAN+rVV10", "starting_structure": "a calculated one from the Alexandria database"}, "ground_state": {"method": "r²SCAN+rVV10", "program": "our DFT code", "energy_above_hull_meV_per_atom": 70, "magnetic_order": "none"}, "run_times": {"this_property": ["Our DFT code, r²SCAN+rVV10 single point with Bader charges (11 atoms, 288 k-points): 22 s on 16 vCPUs (AMD EPYC)."]}}